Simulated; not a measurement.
{"formula": "RbPaI2Br8", "space_group": "P-1", "property": "Bader charges", "method": {"name": "r²SCAN+rVV10, with Bader's analysis of the density", "program": "our DFT code", "known_error": "In our tests on over 100 crystals, our DFT code's and VASP's mean charges of an element differed by 0.01 e in the median, and by about 0.3 e at most, in perchlorates, where our DFT code's match a calculation with all the electrons."}, "notes": ["Sites are numbered by element in the order of the structure's list, and are given only where an element's atoms differ by 0.05 e or more.", "A Bader charge is not an oxidation state: in a salt it's usually smaller, and in an alloy it also counts how the atoms share the space.", "Our own script averages the atoms' charges, and gives any maximum of the density on a bond between two like atoms of a non-metal or metalloid to those atoms.", "The values leave out spin–orbit coupling.", "The remaining notes are on the crystal's structure and ground state.", "Few compounds of Pa have been made, so a missing competing phase is likelier than usual.", "Where empty 5f levels set the gap, that in r²SCAN+rVV10 can be far narrower than a hybrid functional's, and we haven't tested it against measurement.", "With spin–orbit coupling a gap in r²SCAN+rVV10 is usually too narrow, so it needn't be nearer the real one than the gap without."], "caution": "The crystal's structure or ground state is in some doubt; see the notes after the results.", "structure": {"cell": {"a": 7.517, "b": 7.635, "c": 8.951, "alpha": 100.48, "beta": 88.5, "gamma": 117.35}, "sites": [["Rb", "1a", 0, 0, 0], ["Pa", "1b", 0, 0, 0.5], ["I", "2i", 0.6655, 0.4687, 0.8062], ["Br", "2i", 0.203, 0.8674, 0.6522], ["Br", "2i", -0.0953, 0.6848, 0.271], ["Br", "2i", 0.3415, 0.2186, 0.3593], ["Br", "2i", 0.3664, 0.782, 1.03]], "relaxed_in": "r²SCAN+rVV10", "starting_structure": "a calculated one from the Alexandria database"}, "values": {"mean_charges_e": {"Rb": 0.86, "Pa": 2.42, "I": 0.18, "Br": -0.45}, "charges_of_unlike_sites_e": {"Br1": -0.52, "Br2": -0.52, "Br3": -0.5, "Br4": -0.27}, "mean_basin_volumes_Å3": {"Rb": 29.3, "Pa": 18.9, "I": 44.1, "Br": 38.3}}, "ground_state": {"method": "r²SCAN+rVV10", "program": "our DFT code", "energy_above_hull_meV_per_atom": 29, "magnetic_order": "none"}, "notes_on_the_results": {"notes": ["The remaining notes are on the crystal's structure and ground state.", "The crystal's relaxation moved far from the starting structure.", "The crystal's strongest bonds, judged by their lengths, formed layers before its relaxation, and now form a three-dimensional network."]}, "run_times": {"this_property": ["Our DFT code, r²SCAN+rVV10 single point with Bader charges (12 atoms, 100 k-points): 39 s on 16 vCPUs (Intel Xeon)."]}}